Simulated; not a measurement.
{"formula": "Sc3RuGe3", "space_group": "C2/m", "property": "relaxed structure and formation energy", "method": {"name": "r²SCAN", "program": "dft", "known_error": "On alloys and other crystals with few anions or none in our tests, it missed measured formation enthalpies by 0.05 eV per atom and volumes by 1.5% on average. Its competing phases and elements may have used any of our builds. Put on one zero, their energies agreed within 0.13 meV per atom in nine of ten, but about one magnetic run in fifty ended in another state."}, "notes": ["A learned potential took the relaxation's first steps, and DFT finished it. No distortion of lower symmetry was looked for, except any that an order of spins or orbitals brings, so the crystal may be unstable against one.", "The hull is built from a list of measured and predicted phases of these elements, in the same method. Most of those were relaxed by a learned potential and then loosely by DFT, which in a few left the potential's cell as it was.", "In our tests the cohesive energies of 22 transition metals missed by 0.4 eV per atom on average, and a compound carries its elements' errors in proportion.", "The states at the Fermi level are averaged over about 0.1 eV.", "A label such as Sc1 counts that element's sites, in the structure's order.", "The formation energy is relative to hcp Sc (ferromagnetic in r²SCAN, unlike the real metal; the moments lower that metal by about 40 meV per Sc atom), hcp Ru and diamond Ge."], "values": {"formation_energy_eV_per_atom": -0.843, "energy_above_hull_meV_per_atom": 32, "cohesive_energy_eV_per_atom": 5.13, "band_gap_eV": 0.0, "states_at_fermi_level_per_eV_per_atom": 0.41, "unenhanced_sommerfeld_coefficient_mJ_per_K2_per_mol_of_atoms": 0.96, "density_g_per_cm3": 5.86, "volume_Å3_per_atom": 18.36, "magnetic_order": "none", "dimensions_of_bonding": 3, "is_polar": false, "nearest_neighbours_Å": {"Ru–Ge": 2.37, "Ge–Ge": 2.54, "Sc–Ge": 2.78}, "neighbours": {"Sc1": "6 Ge (2 at 2.79, 2 at 2.95 and 2 at 2.96 Å), 4 Ru (2 at 2.97, 1 at 2.99 and 1 at 3.02 Å) and 5 Sc at 3.40 to 3.67 Å [1 more Ge at 3.32 Å]", "Sc2": "7 Ge at 2.78 to 3.10 Å and 8 Sc at 3.31 to 3.78 Å", "Sc3": "6 Ge at 2.78 to 2.99 Å, 2 Ru at 3.12 Å and 6 Sc at 3.31 to 3.61 Å", "Ru": "4 Ge (2 at 2.37, 1 at 2.46 and 1 at 2.53 Å), 6 Sc at 2.97 to 3.12 Å and 2 Ru at 3.10 Å", "Ge1": "3 Ru (2 at 2.37 and 1 at 2.46 Å), 1 Ge at 2.54 Å and 5 Sc (1 at 2.78, 2 at 2.95 and 2 at 2.96 Å)", "Ge2": "2 Ge at 2.61 and 2.65 Å and 7 Sc at 2.78 to 3.10 Å", "Ge3": "1 Ru at 2.53 Å, 1 Ge at 2.61 Å and 7 Sc at 2.79 to 2.99 Å"}, "lowest_mixture_of_other_formulas": [{"formula": "ScGe", "space_group": "Cmcm", "share_of_atoms": 0.571, "formation_energy_eV_per_atom": -0.895, "structure_is_from": "the Materials Project"}, {"formula": "ScRuGe", "space_group": "P-62m", "share_of_atoms": 0.429, "formation_energy_eV_per_atom": -0.849, "structure_is_from": "the Materials Project"}], "energy_above_that_mixture_meV_per_atom": 32}, "structure": {"cell": {"a": 10.195, "b": 4.092, "c": 13.12, "beta": 110.07}, "sites": [["Sc", "4i", 0.0225, 0, 0.3766], ["Sc", "4i", 0.0987, 0, 0.921], ["Sc", "4i", 0.2374, 0, 0.2281], ["Ru", "4i", 0.256, 0, 0.5904], ["Ge", "4i", 0.3687, 0, 0.4519], ["Ge", "4i", 0.3732, 0, 0.9262], ["Ge", "4i", 0.4657, 0, 0.7641]], "relaxed_in": "r²SCAN", "before_relaxation": {"source": "a calculated one from the Alexandria database", "space_group": "C2/m", "cell": {"a": 10.239, "b": 4.113, "c": 13.175, "beta": 109.96}, "sites": [["Sc", "4i", 0.0221, 0, 0.3764], ["Sc", "4i", 0.0987, 0, 0.921], ["Sc", "4i", 0.2366, 0, 0.2277], ["Ru", "4i", 0.2572, 0, 0.5912], ["Ge", "4i", 0.369, 0, 0.4509], ["Ge", "4i", 0.3728, 0, 0.9264], ["Ge", "4i", 0.4672, 0, 0.7646]]}}, "notes_on_the_results": {"notes": ["Another structure of this formula, one built by analogy with a form of Sc₃RuSi₃, in space group Pnma, lies 4 meV per atom below the crystal, which counts as a tie, and its volume is about 2% smaller.", "No lower state came from starting with parallel or opposed spins."]}, "run_times": {"relaxation_and_ground_state": ["The learned potential PET-MAD, first guess at the structure, which DFT may not use (14 atoms): 20 s on 4 vCPUs (Intel Xeon).", "r²SCAN single point, 2 runs (14 atoms): 22 s (144 k-points, light settings) and 27 s (36 k-points, spin-polarised) on 4 vCPUs (Intel Xeon).", "r²SCAN single point, 10 runs: from 4 s (14 atoms, 162 k-points, light settings) to 30 s (14 atoms, 144 k-points, spin-polarised, light settings) on 16 vCPUs, summing to 2.1 min.", "r²SCAN relaxation (14 atoms, 144 k-points, 7 steps): 10 s on 16 vCPUs (AMD EPYC).", "r²SCAN single point with band energies (14 atoms, 200 k-points, bands at 253 k-points): 19 s on 16 vCPUs (AMD EPYC).", "Together these used 46 vCPU-minutes."]}}